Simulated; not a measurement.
{"material": "amorphous SiO₂/largely crystalline HfO₂ with an oxide layer of 50% Ca and 50% Pb", "family": "dipole layers between amorphous silica and largely crystalline hafnia", "design": {"dopant": "Ca", "codopant": "Pb", "share": 50}, "added_cations_1e14_per_cm2": {"Ca": 3.63, "Pb": 3.63}, "method": "Learned potentials made this structure. NEP89 quenched the two films, and PET-MAD relaxed them, and then, with every mass set to 25 u, melted the middle of the stack at 5000 K, held it at 3200 K for 4.5 ps, cooled it to 1400 K in 9 ps and then to 100 K, and relaxed it. r²SCAN at 500 eV (PAW, Γ point, dipole correction) then relaxed it for up to 12 steps, towards 0.12 eV/Å. Atoms tagged 0 stayed where the potentials put them, and those tagged 2 moved as one body. The undoped stacks' and crystalline oxides' values were calculated beforehand in the DFT code, with the same PAW files. A threshold shift is the vacuum step of a blank, which is the same stack with a layer of HfO₂, less this stack's.", "check_against_measurements": "This method missed its check: for six elements, differences between mean shifts were 0.32 V off, where 0.25 was allowed and predicting no change gives 0.44. That supports a large change's direction, and not its size. The other quantities are unchecked. No measured shift was compared for Ca. No measured shift was compared for Pb.", "limits": "There is no silicon channel, gate metal or fixed charge, and the layer was put at the interface by hand. The potentials have no explicit long-range electrostatics. PET-MAD's energies favour large dipoles more than r²SCAN's do, so it probably exaggerates differences between layers. The slab's free faces can set its gap. The melt's height is fixed by an assumed volume for each oxide, which the added thickness mostly repeats.", "note": "This is one small glass. Its step scatters from glass to glass by 0.6 to 1.2 V, depending on the layer, so only the mean of many is a prediction. A state's shares are as the DFT code divides it among the atoms, and another division would give other shares.", "zero_of_the_shifts": "The blank only adds HfO₂ to HfO₂, which should shift nothing, yet its vacuum step lies 0.26 ± 0.05 V from that of the stack with no layer, for an unknown cause. So the zero of these shifts is unsure by about that much, and those from the blank were mostly more negative than the measured ones.", "threshold_shift_of_all_cells_V": {"mean": -0.841, "standard_error": 0.073, "cells": 128, "mean_from_the_stack_with_no_layer": -0.576}, "r2SCAN": {"vacuum_step_hafnia_less_silica_eV": -0.055, "slab_gap_eV": 3.431, "highest_filled_state_shares": {"O": 0.75, "Si": 0.0, "Hf": 0.05, "Ca": 0.0, "Pb": 0.2}, "lowest_empty_state_shares": {"O": 0.39, "Si": 0.0, "Hf": 0.08, "Ca": 0.02, "Pb": 0.51}, "threshold_shift_V": -1.841, "largest_force_left_eV_per_angstrom": 0.053, "dopants": {"Ca": {"effective_coordination_number": 5.12, "oxygen_bond_angstrom": 2.365, "share_of_its_oxygens_on_Si": 0.7, "share_of_its_oxygens_on_Hf": 0.65}, "Pb": {"effective_coordination_number": 3.61, "oxygen_bond_angstrom": 2.368, "share_of_its_oxygens_on_Si": 0.27, "share_of_its_oxygens_on_Hf": 0.87}}, "Si_O_Si_bridges": 40, "oxygens_on_one_Si": 16, "O_O_bonds": 0}, "structure_from_the_learned_potentials": {"cell_angstrom": [10.5, 10.5, 29.0], "elements": "O O O O Si Si O Si Si Si Si O O Si O O O O Si O O O Si O O O Si Si O Si Si Si Si O O O O Si O O O Si O Si O O O O Si O O O O O O Si Si O Si O O O O O Si O O O O Si O O Hf O O O O O O O O O O O O O O Hf O Hf O Hf O O Hf O O O O O Hf Hf O Hf O O O O O Hf O Hf Hf Hf O Hf O Hf O Hf O O O O O O Hf Hf Hf O Hf O O O Hf Hf Hf O O O O Hf Hf O O Ca Ca O O O Pb O O O O Pb Ca Ca Pb Pb", "tags": "1110011010111111010010010010010001010111011110111000001101001110101001011121111211222112221122121211212122222221122212121212111222121121211211121111111111111111", "positions_angstrom": [[1.559, 3.004, 10.445], [8.029, 7.678, 13.818], [10.071, 3.589, 11.971], [1.158, 9.436, 7.219], [10.282, 9.322, 8.026], [7.737, 6.031, 13.918], [1.735, 9.782, 12.812], [3.871, 9.848, 6.534], [0.715, 2.482, 11.759], [7.702, 5.45, 6.485], [4.165, 0.054, 9.366], [3.794, 6.773, 10.365], [2.908, 5.039, 14.589], [8.012, 9.05, 12.969], [4.421, 9.573, 12.846], [7.58, 3.009, 12.776], [6.388, 6.367, 6.286], [10.435, 9.496, 9.64], [8.786, 3.986, 8.878], [4.925, 8.612, 6.364], [10.269, 4.511, 9.184], [4.45, 1.598, 8.855], [5.206, 7.167, 7.047], [8.21, 0.188, 10.318], [5.641, 7.363, 8.612], [8.546, 9.056, 5.446], [2.983, 5.926, 11.497], [4.771, 2.083, 7.342], [7.656, 3.997, 5.751], [1.248, 4.479, 9.793], [1.164, 9.407, 5.608], [3.706, 4.853, 7.942], [9.131, 0.048, 5.849], [4.907, 4.832, 9.065], [3.899, 6.18, 7.006], [8.048, 3.762, 10.326], [9.299, 10.493, 7.478], [8.518, 3.97, 11.947], [4.582, 8.951, 18.427], [3.724, 4.488, 11.921], [9.624, 7.906, 7.565], [9.692, 10.266, 10.868], [2.83, 6.937, 12.718], [6.702, 10.313, 10.809], [5.643, 9.935, 9.651], [0.422, 7.996, 5.2], [3.154, 10.412, 10.618], [6.148, 5.95, 11.057], [5.272, 6.309, 9.808], [3.931, 3.467, 7.11], [6.352, 2.299, 7.21], [4.395, 0.877, 6.299], [0.125, 0.099, 5.142], [2.744, 9.601, 5.349], [6.88, 8.961, 11.763], [3.142, 10.37, 12.245], [9.46, 7.758, 5.929], [0.043, 1.061, 11.363], [7.792, 2.586, 6.556], [8.871, 6.288, 5.709], [8.458, 5.48, 12.542], [6.082, 1.058, 11.624], [8.529, 5.371, 15.178], [8.246, 1.367, 5.566], [1.141, 9.775, 14.355], [8.867, 2.793, 7.767], [1.498, 2.592, 13.187], [2.251, 5.004, 8.641], [7.91, 5.144, 8.091], [9.556, 4.608, 16.198], [3.472, 9.816, 8.121], [1.466, 5.558, 10.991], [9.309, 0.768, 19.792], [0.372, 2.052, 19.741], [1.472, 9.498, 23.855], [9.348, 8.187, 17.686], [0.213, 5.706, 16.546], [5.19, 2.577, 14.28], [6.172, 5.817, 14.075], [6.715, 6.0, 23.858], [2.918, 9.67, 20.189], [1.02, 1.512, 17.329], [1.787, 7.748, 22.038], [9.53, 9.503, 23.806], [9.526, 6.007, 23.813], [5.007, 0.122, 15.538], [8.792, 4.028, 17.522], [5.567, 0.75, 23.427], [4.317, 4.257, 21.845], [8.159, 6.003, 22.336], [6.944, 1.857, 16.174], [2.852, 7.819, 19.231], [4.317, 0.75, 21.84], [7.042, 4.252, 22.042], [9.525, 7.882, 19.744], [7.042, 0.751, 22.042], [10.471, 0.416, 14.546], [4.273, 6.01, 23.803], [8.198, 2.573, 20.044], [5.557, 3.272, 17.811], [5.571, 4.252, 23.43], [1.67, 0.699, 19.003], [7.041, 7.752, 22.045], [5.497, 0.654, 13.6], [1.79, 0.75, 22.038], [9.569, 0.752, 21.852], [9.529, 2.501, 23.807], [6.716, 9.502, 23.858], [1.787, 4.254, 22.032], [2.905, 9.499, 22.322], [4.274, 9.503, 23.795], [4.586, 0.357, 19.594], [0.679, 7.656, 17.071], [0.324, 0.75, 23.433], [9.568, 4.254, 21.853], [5.566, 7.751, 23.431], [2.318, 10.453, 15.257], [0.325, 4.251, 23.434], [8.648, 6.161, 20.116], [0.322, 7.749, 23.436], [0.258, 9.892, 19.654], [1.471, 5.996, 23.856], [8.23, 9.454, 20.151], [1.472, 2.504, 23.849], [4.437, 7.963, 15.297], [3.193, 1.962, 20.011], [3.39, 3.352, 13.666], [2.907, 6.002, 22.325], [8.157, 9.502, 22.334], [4.274, 2.502, 23.794], [4.867, 1.991, 16.386], [6.716, 2.501, 23.854], [3.033, 2.625, 15.62], [2.816, 7.147, 17.282], [8.159, 2.501, 22.333], [1.173, 1.852, 15.517], [2.906, 2.503, 22.32], [8.733, 0.895, 17.856], [6.324, 0.852, 18.896], [9.569, 7.748, 21.852], [3.1, 6.131, 20.193], [7.436, 2.514, 18.057], [3.662, 9.303, 16.561], [4.316, 7.75, 21.842], [7.454, 10.313, 13.85], [9.893, 4.235, 19.661], [8.495, 1.814, 14.536], [3.738, 0.827, 17.773], [0.808, 8.304, 14.994], [0.853, 7.213, 19.101], [3.961, 4.127, 19.446], [9.432, 9.334, 12.201], [10.166, 3.292, 15.401], [1.859, 9.333, 17.682], [3.617, 1.35, 12.758], [7.402, 9.646, 17.442], [5.751, 3.545, 11.107], [5.074, 7.436, 12.996], [1.04, 6.145, 13.864], [4.497, 5.916, 16.033]]}, "structure_after_r2SCAN": {"cell_angstrom": [10.5, 10.5, 29.0], "elements": "O O O O Si Si O Si Si Si Si O O Si O O O O Si O O O Si O O O Si Si O Si Si Si Si O O O O Si O O O Si O Si O O O O Si O O O O O O Si Si O Si O O O O O Si O O O O Si O O Hf O O O O O O O O O O O O O O Hf O Hf O Hf O O Hf O O O O O Hf Hf O Hf O O O O O Hf O Hf Hf Hf O Hf O Hf O Hf O O O O O O Hf Hf Hf O Hf O O O Hf Hf Hf O O O O Hf Hf O O Ca Ca O O O Pb O O O O Pb Ca Ca Pb Pb", "tags": "1110011010111111010010010010010001010111011110111000001101001110101001011121111211222112221122121211212122222221122212121212111222121121211211121111111111111111", "positions_angstrom": [[1.561, 3.084, 10.454], [8.049, 7.808, 13.779], [10.049, 3.654, 11.969], [1.158, 9.436, 7.219], [10.282, 9.322, 8.026], [7.737, 6.166, 13.865], [1.762, 9.96, 12.776], [3.871, 9.848, 6.534], [0.707, 2.562, 11.752], [7.702, 5.45, 6.485], [4.184, 0.058, 9.355], [3.77, 6.834, 10.283], [2.921, 5.23, 14.52], [8.027, 9.179, 12.941], [4.46, 9.747, 12.853], [7.556, 3.106, 12.776], [6.388, 6.367, 6.286], [10.447, 9.525, 9.632], [8.786, 3.986, 8.878], [4.925, 8.612, 6.364], [10.262, 4.532, 9.164], [4.45, 1.598, 8.855], [5.206, 7.167, 7.047], [8.234, 0.261, 10.263], [5.641, 7.363, 8.612], [8.546, 9.056, 5.446], [2.946, 6.057, 11.447], [4.771, 2.083, 7.342], [7.656, 3.997, 5.751], [1.233, 4.541, 9.795], [1.164, 9.407, 5.608], [3.706, 4.853, 7.942], [9.131, 0.048, 5.849], [4.902, 4.845, 9.065], [3.899, 6.18, 7.006], [8.04, 3.793, 10.32], [9.299, 10.493, 7.478], [8.5, 4.055, 11.937], [4.614, 9.174, 18.357], [3.678, 4.626, 11.878], [9.624, 7.906, 7.565], [9.71, 10.344, 10.833], [2.809, 7.113, 12.629], [6.725, 10.398, 10.76], [5.675, 9.962, 9.612], [0.422, 7.996, 5.2], [3.183, 10.447, 10.603], [6.124, 5.982, 11.058], [5.256, 6.328, 9.807], [3.931, 3.467, 7.11], [6.352, 2.299, 7.21], [4.395, 0.877, 6.299], [0.125, 0.099, 5.142], [2.744, 9.601, 5.349], [6.9, 9.068, 11.737], [3.183, 10.521, 12.224], [9.46, 7.758, 5.929], [0.049, 1.15, 11.307], [7.792, 2.586, 6.556], [8.871, 6.288, 5.709], [8.448, 5.576, 12.496], [6.106, 1.159, 11.544], [8.549, 5.545, 15.122], [8.246, 1.367, 5.566], [1.172, 9.966, 14.314], [8.867, 2.793, 7.767], [1.508, 2.694, 13.161], [2.251, 5.004, 8.641], [7.91, 5.144, 8.091], [9.595, 4.804, 16.125], [3.472, 9.816, 8.121], [1.428, 5.666, 10.95], [9.333, 0.99, 19.7], [0.399, 2.278, 19.666], [1.502, 9.729, 23.761], [9.37, 8.396, 17.599], [0.248, 5.908, 16.463], [5.181, 2.764, 14.205], [6.175, 5.971, 14.044], [6.745, 6.23, 23.764], [2.937, 9.905, 20.104], [1.02, 1.71, 17.272], [1.817, 7.978, 21.944], [9.56, 9.733, 23.711], [9.556, 6.238, 23.719], [5.032, 0.309, 15.486], [8.832, 4.238, 17.449], [5.597, 0.981, 23.332], [4.347, 4.488, 21.751], [8.189, 6.234, 22.242], [6.953, 2.034, 16.083], [2.865, 8.04, 19.178], [4.347, 0.981, 21.746], [7.072, 4.483, 21.948], [9.525, 8.099, 19.657], [7.071, 0.982, 21.948], [10.489, 0.586, 14.503], [4.303, 6.241, 23.709], [8.215, 2.794, 19.935], [5.592, 3.488, 17.705], [5.601, 4.482, 23.336], [1.7, 0.932, 18.948], [7.071, 7.982, 21.95], [5.54, 0.838, 13.566], [1.82, 0.981, 21.944], [9.599, 0.982, 21.758], [9.559, 2.732, 23.713], [6.746, 9.732, 23.764], [1.817, 4.484, 21.938], [2.935, 9.73, 22.228], [4.304, 9.733, 23.701], [4.617, 0.576, 19.533], [0.697, 7.868, 17.015], [0.354, 0.98, 23.339], [9.598, 4.484, 21.759], [5.596, 7.982, 23.336], [2.351, 10.657, 15.199], [0.355, 4.481, 23.34], [8.654, 6.384, 20.024], [0.352, 7.979, 23.342], [0.279, 10.119, 19.561], [1.501, 6.227, 23.762], [8.24, 9.684, 20.049], [1.502, 2.734, 23.755], [4.437, 8.137, 15.236], [3.239, 2.216, 19.931], [3.38, 3.515, 13.628], [2.937, 6.232, 22.231], [8.187, 9.732, 22.24], [4.304, 2.733, 23.7], [4.875, 2.188, 16.335], [6.745, 2.732, 23.76], [3.039, 2.825, 15.576], [2.836, 7.358, 17.232], [8.189, 2.732, 22.238], [1.193, 2.038, 15.473], [2.936, 2.734, 22.226], [8.754, 1.119, 17.756], [6.324, 1.086, 18.775], [9.599, 7.979, 21.758], [3.104, 6.338, 20.104], [7.465, 2.736, 17.963], [3.688, 9.499, 16.511], [4.346, 7.98, 21.748], [7.482, 10.459, 13.801], [9.921, 4.454, 19.58], [8.539, 1.96, 14.523], [3.742, 1.041, 17.715], [0.842, 8.496, 14.946], [0.863, 7.439, 19.041], [4.035, 4.372, 19.386], [9.448, 9.439, 12.175], [10.205, 3.496, 15.327], [1.884, 9.536, 17.604], [3.661, 1.524, 12.662], [7.4, 9.862, 17.365], [5.726, 3.587, 11.121], [5.04, 7.587, 13.014], [1.038, 6.336, 13.822], [4.485, 6.1, 16.018]]}, "run_times": ["melt and quench of 2 cells with the learned potential PET-MAD, 64 runs (160 atoms): 2,418 to 5,605 s each on 4 vCPUs (AMD EPYC, Intel Xeon).", "r²SCAN relaxation, 128 runs (160 atoms): 101 to 1,026 s each on 16 vCPUs (AMD EPYC, Intel Xeon).", "HSE06 single point, 4 runs (160 atoms): 413 to 654 s each on 16 vCPUs (AMD EPYC)."]}